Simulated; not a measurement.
{"formula": "Na2AgAcCl6", "space_group": "R3", "property": "band gap", "method": {"name": "HSE06, without phonons or spin–orbit coupling, but for the values that name the coupling", "program": "dft"}, "notes": ["HSE06's band edges were sought on its k-mesh, at points where the ground state's bands lie at or near their edges, and where its own levels pointed to a narrower gap. So a place that symmetry doesn't fix is usually taken from those bands, and is only rough.", "The change that spin–orbit coupling makes to the gap is from HSE06 made self-consistent with it.", "Coordinates of k are in the reciprocal axes of the conventional cell."], "values": {"band_gap_eV": 5.15, "gap_type": "indirect", "valence_top_at": "near k = (0, 0, 0.89)", "conduction_bottom_at": "Γ", "least_direct_gap_eV": 5.3, "least_direct_gap_at": "Γ", "band_gap_with_spin_orbit_eV": 5.11, "least_direct_gap_with_spin_orbit_eV": 5.26}, "structure": {"cell": {"a": 7.05, "c": 18.698}, "sites": [["Na", "3a", 0, 0, 0], ["Na", "3a", 0, 0, 0.5007], ["Ag", "3a", 0, 0, 0.2078], ["Ac", "3a", 0, 0, 0.704], ["Cl", "9b", 0.0203, 0.7147, 0.1009], ["Cl", "9b", 0.0243, 0.3611, 0.2655]], "relaxed_in": "r²SCAN+rVV10", "starting_structure": "a calculated one from the Alexandria database"}, "ground_state": {"method": "r²SCAN+rVV10", "program": "dft", "energy_above_hull_meV_per_atom": 94, "band_gap_eV": 4.12, "band_gap_with_spin_orbit_eV": 4.08, "magnetic_order": "none"}, "notes_on_the_results": {"notes": ["At their nearest, the two edges' k-points lie 0.30 Å⁻¹ apart."], "on_the_method": {"known_error": "In our tests on ten ionic halides to which it gave 4 to 6 eV, HSE06 was 1.1 to 2.6 eV narrower than the measured band gap."}}, "run_times": {"this_property": ["HSE06 single point with band energies, 2 runs (10 atoms): 28 s (16 k-points, bands at 2 k-points) and 53 s (25 k-points, bands at 4 k-points) on 16 vCPUs (Intel Xeon).", "HSE06+SOC single point with band energies (10 atoms, 16 k-points, bands at 2 k-points): 3.9 min on 32 vCPUs (Intel Xeon).", "Together these used 2.4 vCPU-hours."]}}